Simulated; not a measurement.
{"formula": "BaAl2P2", "space_group": "P2_1/c", "property": "spin–orbit splittings at the band edges", "method": {"name": "r²SCAN with spin–orbit coupling", "program": "dft", "known_error": "In our tests on 11 semiconductors with no atom heavier than tellurium, r²SCAN's split-off energies were typically 5% under the measured ones (in Carrier and Wei, arXiv:cond-mat/0403409), while its gaps are usually too narrow, and its spin splittings have had only one test against measurement (Sakano et al., arXiv:1205.3005)."}, "notes": ["The bands, and so the gap, were made self-consistent with spin–orbit coupling, with no atom moved.", "The crystal has an inversion, which with time reversal keeps every level twofold, so no band's spins are split.", "Coordinates of k are in the reciprocal axes of the conventional cell.", "The remaining notes are on the crystal's structure and ground state.", "The gap in r²SCAN is typically 20 to 30% too narrow, by our tests."], "caution": "The crystal's structure or ground state is in some doubt; see the notes after the results.", "values": {"r²SCAN_gap_without_the_coupling_eV": 1.3, "r²SCAN_gap_with_the_coupling_eV": 1.29, "valence_top_at": "near k = (0.17, 0.23, −0.11)", "conduction_bottom_at": "near k = (0.31, 0, −0.06)", "valence_spin_splitting_meV": 0, "valence_spin_splitting_coefficient_α_eV_Å": 0, "conduction_spin_splitting_meV": 0, "conduction_spin_splitting_coefficient_α_eV_Å": 0}, "structure": {"cell": {"a": 7.476, "b": 9.712, "c": 7.412, "beta": 115.18}, "sites": [["Ba", "4e", 0.0818, 0.0985, 0.2741], ["Al", "4e", 0.4373, 0.7131, 0.8788], ["Al", "4e", 0.4428, 0.0057, 0.769], ["P", "4e", 0.2388, 0.6797, 0.0613], ["P", "4e", 0.298, 0.1179, 0.9655]], "relaxed_in": "r²SCAN", "starting_structure": "a guess, made by putting other elements into another crystal's structure, and relaxing or resizing it with learned potentials"}, "ground_state": {"method": "r²SCAN", "program": "dft", "energy_above_hull_meV_per_atom": 19, "magnetic_order": "none"}, "notes_on_the_results": {"notes": ["Without the coupling, neither edge is a threefold level that lies clear of the other bands, so no split-off energy is given.", "The remaining notes are on the crystal's structure and ground state.", "Learned potentials relaxed some other structures of this formula and put them higher, and DFT didn't calculate them, so one may still be lower."]}, "run_times": {"this_property": ["r²SCAN+SOC single point with band energies (20 atoms, 3×3×3 k-mesh, with a search for the band edges over many further k-points): 28 s on 16 vCPUs (AMD EPYC)."]}}